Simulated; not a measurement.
{"formula": "AgNi2GaF8", "space_group": "Cmmm", "property": "orbital make-up of the electronic states", "method": {"name": "r²SCAN+U (U = 2.4 eV on Ni), with Löwdin's projections of the states", "program": "our DFT code", "known_error": "In our tests on eleven compounds of Cr to Ni, VASP's U, which acts on other orbitals than our DFT code's, gave the d states 1 to 9 points more of the valence edge, in one made the lowest empty state another band's, and moved the d states' centre up by up to 0.4 eV and the anion's p down by up to 0.6 in the five where those were compared, while another choice of orbitals often changes a share by 10 to 60% of itself."}, "notes": ["Our DFT code projects the states on free atoms' orbitals, made orthogonal by Löwdin's method, and our own script averages over energy, so counts and shares are approximate.", "A shell's centre is the mean energy of the middle 80% of its filled states, over all its element's atoms, and its marks are the means around their 10% and 90% points. Its count includes its share of the bonds, so a formally empty shell has one too.", "What a shell has below the lowest energy that is counted, as in the 2s bands of N, O and F, is left out, so its count can be short.", "Energies are from the valence-band top, and states are counted down to −12 eV, or −17 for Ga 4s. A shell may have gaps between its marks, so its centre is a mean and needn't be a level. Weight in a distant band can pull a mark far out, and the centre too.", "The U lowers the filled states of the shell that it acts on and raises the empty ones, so these figures depend on its size.", "The shares of the highest filled and the lowest empty state are means over any states that are degenerate with them. Those within 0.3 eV can differ, since a flatter band nearby can outweigh that state.", "The remaining notes are on the crystal's structure and ground state.", "In our tests on five chlorides and bromides, the gap in r²SCAN with a U was up to 1.5 eV too narrow. We have tested no fluoride, whose gap may be several eV too narrow.", "r²SCAN+U can choose the wrong magnetic order, or give one to a crystal that really has none."], "caution": "Some of these results are doubtful; see the notes after them.", "structure": {"cell": {"a": 6.656, "b": 6.807, "c": 6.489}, "sites": [["Ag", "2a", 0, 0, 0], ["Ni", "4l", 0, 0.5, 0.2528], ["Ga", "2d", 0, 0, 0.5], ["F", "4i", 0, 0.3286, 0], ["F", "4j", 0, 0.2915, 0.5], ["F", "8o", 0.2032, 0, 0.2999]], "relaxed_in": "r²SCAN+U (U = 2.4 eV on Ni)", "starting_structure": "a calculated one from the Alexandria database"}, "values": {"filled_shells": {"Ag 4d": {"electrons_per_atom": 9.9, "centre_eV": -1.16, "lower_mark_eV": -3.2, "upper_mark_eV": -0.3}, "Ni 3d": {"electrons_per_atom": 8.1, "centre_eV": -4.35, "lower_mark_eV": -7.1, "upper_mark_eV": -3.0}, "Ga 4s": {"electrons_per_atom": 0.4, "centre_eV": -9.15, "lower_mark_eV": -9.4, "upper_mark_eV": -7.1}, "Ga 4p": {"electrons_per_atom": 0.5, "centre_eV": -7.05, "lower_mark_eV": -8.0, "upper_mark_eV": -4.9}, "F 2p": {"electrons_per_atom": 5.7, "centre_eV": -5.51, "lower_mark_eV": -7.5, "upper_mark_eV": -3.7}}, "shares_within_0.3_eV_of_the_valence_band_top_percent": {"Ag 4d": 77, "F 2p": 19, "Ni 3d": 1, "the rest": 2}, "shares_within_0.3_eV_of_the_conduction_band_bottom_percent": {"Ga 4s": 18, "Ni 3d": 5, "F 2p": 3, "Ga 4p": 1, "Ag 4d": 1, "the rest": 72}, "shares_of_the_highest_filled_state_percent": {"Ag 4d": 74, "F 2p": 23, "Ni 3d": 2, "the rest": 2}, "shares_of_the_lowest_empty_state_percent": {"Ga 4s": 18, "F 2p": 1, "Ag 4d": 1, "Ni 3d": 1, "the rest": 79}}, "ground_state": {"method": "r²SCAN+U", "program": "our DFT code", "energy_above_hull_meV_per_atom": 85, "magnetic_order": "antiferromagnetic"}, "notes_on_the_results": {"notes": ["The rest of the states lies in shells that aren't named, such as most elements' outer s, or in no orbital, as between the atoms. At the conduction-band bottom it is so large that the named shells are a poor description. Most metals' empty p shells aren't projected on, so their neighbours' counts and shares take in part of that weight."]}, "run_times": {"this_property": ["Our DFT code, r²SCAN+U single point with density of states (12 atoms, 144 k-points, 1,296-point k-mesh for the density of states, spin-polarised): 60 s on 16 vCPUs (AMD EPYC)."]}}